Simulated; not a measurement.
{"material": "amorphous Sr₀.₉Mg₀.₁O₁ on GaN", "family": "amorphous insulators on GaN and silicon carbide", "design": {"channel": "GaN", "host": "Sr", "guest": "Mg", "share": 0.1, "nitrogen": 0}, "what": "one periodic stack of amorphous Sr₀.₉Mg₀.₁O₁ and GaN(0001), with two interfaces", "formula": "Ga120Mg5Sr49H18N120O63", "method": "Quenched from the melt with the learned potential PET-MAD, and partly relaxed in r²SCAN with the channel's inner planes held. The barriers use this stack's line-up, HSE06 edges for the channel, and dielectric-dependent PBE0 edges for the vibrating glass. The channel is two mirrored halves, whose backs are capped with hydrogen and face each other across a gap.", "check_against_measurements": {"summary": "Barriers for holes were compared with 18 photoemission values from three groups, mostly of simple oxides on GaN. A change of insulator within one group's values was 0.63 eV off, against 1.03 eV for predicting no change, but among the metal oxides alone it was hardly better than predicting no change. Barriers for electrons failed the same check (1.6 eV off, no better than no change), and oxynitrides, the interface's own dipole and the other properties are unchecked.", "properties": {"barrier for holes": {"bar": "missed, with an error in a change of 0.63 eV, where 0.5 was allowed and predicting no change gives 1.03", "least_change_taken_as_resolved": "0.65 eV"}}, "failed": {"barrier for electrons": "an error in a change of 1.63 eV, against a bar of 0.50 and 1.60 for predicting no change"}}, "known_limit": "Against 12 measured cases on GaN and SiC, ten of this method's conduction edges were within about 0.8 eV, as often high as low. MgO's was about 3 eV too low, and that of an oxide of Al and Ti 1.5 eV too high. So a change in the barrier for electrons between insulators was no better than predicting none.", "caveats": ["By our own rule, a cell is partly crystallised if its cations' strongest Bragg peak is over half a perfect crystal's. Glassy ones have 0.15 to 0.4 of it, and some lie between.", "The hybrid's gaps of these glasses can miss those of real films by about 2 eV either way. Silica's is 9.9 eV against a measured 8.9 (Afanas'ev and Stesmans, 2000), and MgO's barriers on GaN are 2.3 eV for holes and 0.1 for electrons, against a measured 1.2 and 2.8 (Supardan and colleagues, 2019)."], "quench_ps": 13.8, "partly_crystallised": false, "strongest_bragg_peak_of_the_cations": 0.372, "barriers_ev": {"electrons": 1.023, "holes": 0.136}, "r2scan_gap_at_one_k_point_ev": 1.435, "largest_force_left_ev_angstrom": 0.35, "structure_from_learned_potential": {"lattice_angstrom": [[9.567, 5.524, 0.0], [-9.567, 5.524, 0.0], [0.0, 0.0, 52.498]], "sites_fractional": [["Ga", 0.0113, 0.5143, 0.5363], ["Ga", 0.1664, 0.8349, 0.5382], ["Ga", 0.0054, 0.0037, 0.5269], ["Ga", 0.1542, 0.329, 0.5362], ["Ga", 0.3392, 0.6745, 0.5373], ["Ga", 0.3401, 0.1709, 0.5357], ["Ga", 0.499, 0.498, 0.5379], ["Ga", 0.6766, 0.8373, 0.5369], ["Ga", 0.5027, 0.0033, 0.526], ["Ga", 0.673, 0.337, 0.5356], ["Ga", 0.831, 0.6665, 0.527], ["Ga", 0.8309, 0.1652, 0.5337], ["N", 0.1762, 0.6779, 0.5228], ["N", 0.3317, 0.0001, 0.5226], ["N", 0.173, 0.1707, 0.5221], ["N", 0.3306, 0.4992, 0.5251], ["N", 0.5105, 0.8378, 0.5223], ["N", 0.5056, 0.3377, 0.5228], ["N", 0.6626, 0.6656, 0.5226], ["N", 0.8372, 0.0004, 0.5211], ["N", 0.6679, 0.1723, 0.5204], ["N", 0.839, 0.5037, 0.5221], ["N", 0.0009, 0.8333, 0.5214], ["N", 0.9952, 0.3385, 0.5224], ["Ga", 0.1683, 0.6681, 0.4859], ["Ga", 0.3303, 0.9998, 0.4847], ["Ga", 0.1702, 0.1704, 0.4844], ["Ga", 0.333, 0.4999, 0.4867], ["Ga", 0.5005, 0.8308, 0.4847], ["Ga", 0.5014, 0.3347, 0.4858], ["Ga", 0.6631, 0.6658, 0.4847], ["Ga", 0.8315, 0.9997, 0.4841], ["Ga", 0.6687, 0.1696, 0.4837], ["Ga", 0.8344, 0.4978, 0.4845], ["Ga", 0.0019, 0.833, 0.4835], ["Ga", 0.0001, 0.3348, 0.4855], ["N", 0.0, 0.5, 0.4728], ["N", 0.1667, 0.8333, 0.4728], ["N", 0.0, 0.0, 0.4728], ["N", 0.1667, 0.3333, 0.4728], ["N", 0.3333, 0.6667, 0.4728], ["N", 0.3333, 0.1667, 0.4728], ["N", 0.5, 0.5, 0.4728], ["N", 0.6667, 0.8333, 0.4728], ["N", 0.5, 0.0, 0.4728], ["N", 0.6667, 0.3333, 0.4728], ["N", 0.8333, 0.6667, 0.4728], ["N", 0.8333, 0.1667, 0.4728], ["Ga", 0.0, 0.5, 0.4355], ["Ga", 0.1667, 0.8333, 0.4355], ["Ga", 0.0, 0.0, 0.4355], ["Ga", 0.1667, 0.3333, 0.4355], ["Ga", 0.3333, 0.6667, 0.4355], ["Ga", 0.3333, 0.1667, 0.4355], ["Ga", 0.5, 0.5, 0.4355], ["Ga", 0.6667, 0.8333, 0.4355], ["Ga", 0.5, 0.0, 0.4355], ["Ga", 0.6667, 0.3333, 0.4355], ["Ga", 0.8333, 0.6667, 0.4355], ["Ga", 0.8333, 0.1667, 0.4355], ["N", 0.1667, 0.6667, 0.4233], ["N", 0.3333, 1.0, 0.4233], ["N", 0.1667, 0.1667, 0.4233], ["N", 0.3333, 0.5, 0.4233], ["N", 0.5, 0.8333, 0.4233], ["N", 0.5, 0.3333, 0.4233], ["N", 0.6667, 0.6667, 0.4233], ["N", 0.8333, 1.0, 0.4233], ["N", 0.6667, 0.1667, 0.4233], ["N", 0.8333, 0.5, 0.4233], ["N", 0.0, 0.8333, 0.4233], ["N", 1.0, 0.3333, 0.4233], ["Ga", 0.1667, 0.6667, 0.386], ["Ga", 0.3333, 1.0, 0.386], ["Ga", 0.1667, 0.1667, 0.386], ["Ga", 0.3333, 0.5, 0.386], ["Ga", 0.5, 0.8333, 0.386], ["Ga", 0.5, 0.3333, 0.386], ["Ga", 0.6667, 0.6667, 0.386], ["Ga", 0.8333, 1.0, 0.386], ["Ga", 0.6667, 0.1667, 0.386], ["Ga", 0.8333, 0.5, 0.386], ["Ga", 0.0, 0.8333, 0.386], ["Ga", 1.0, 0.3333, 0.386], ["N", 0.0, 0.5, 0.3738], ["N", 0.1667, 0.8333, 0.3738], ["N", 0.0, 0.0, 0.3738], ["N", 0.1667, 0.3333, 0.3738], ["N", 0.3333, 0.6667, 0.3738], ["N", 0.3333, 0.1667, 0.3738], ["N", 0.5, 0.5, 0.3738], ["N", 0.6667, 0.8333, 0.3738], ["N", 0.5, 0.0, 0.3738], ["N", 0.6667, 0.3333, 0.3738], ["N", 0.8333, 0.6667, 0.3738], ["N", 0.8333, 0.1667, 0.3738], ["Ga", 0.0, 0.5, 0.3366], ["Ga", 0.1667, 0.8333, 0.3366], ["Ga", 0.0, 0.0, 0.3366], ["Ga", 0.1667, 0.3333, 0.3366], ["Ga", 0.3333, 0.6667, 0.3366], ["Ga", 0.3333, 0.1667, 0.3366], ["Ga", 0.5, 0.5, 0.3366], ["Ga", 0.6667, 0.8333, 0.3366], ["Ga", 0.5, 0.0, 0.3366], ["Ga", 0.6667, 0.3333, 0.3366], ["Ga", 0.8333, 0.6667, 0.3366], ["Ga", 0.8333, 0.1667, 0.3366], ["N", 0.1667, 0.6667, 0.3244], ["N", 0.3333, 1.0, 0.3244], ["N", 0.1667, 0.1667, 0.3244], ["N", 0.3333, 0.5, 0.3244], ["N", 0.5, 0.8333, 0.3244], ["N", 0.5, 0.3333, 0.3244], ["N", 0.6667, 0.6667, 0.3244], ["N", 0.8333, 1.0, 0.3244], ["N", 0.6667, 0.1667, 0.3244], ["N", 0.8333, 0.5, 0.3244], ["N", 0.0, 0.8333, 0.3244], ["N", 1.0, 0.3333, 0.3244], ["H", 0.3333, 1.0, 0.3049], ["H", 0.1667, 0.1667, 0.3049], ["H", 0.3333, 0.5, 0.3049], ["H", 0.5, 0.8333, 0.3049], ["H", 0.6667, 0.6667, 0.3049], ["H", 0.6667, 0.1667, 0.3049], ["H", 0.8333, 0.5, 0.3049], ["H", 0.0, 0.8333, 0.3049], ["H", 1.0, 0.3333, 0.3049], ["Ga", 0.0053, 0.4967, 0.9993], ["Ga", 0.1602, 0.8315, 0.9975], ["Ga", 0.0024, 0.0166, 0.0027], ["Ga", 0.1518, 0.3176, 0.0007], ["Ga", 0.3265, 0.6774, 0.9976], ["Ga", 0.3376, 0.1662, 0.9994], ["Ga", 0.4957, 0.4939, 0.9995], ["Ga", 0.6621, 0.8242, 0.9965], ["Ga", 0.501, 0.9924, 0.007], ["Ga", 0.6711, 0.3315, 0.9986], ["Ga", 0.8309, 0.6671, 0.9976], ["Ga", 0.8446, 0.163, 0.0031], ["N", 0.1621, 0.6699, 0.0123], ["N", 0.3339, 0.9964, 0.0114], ["N", 0.1774, 0.1684, 0.0143], ["N", 0.3239, 0.4977, 0.0088], ["N", 0.5013, 0.8267, 0.0131], ["N", 0.5035, 0.3302, 0.012], ["N", 0.6626, 0.6612, 0.0115], ["N", 0.8242, 0.9896, 0.0128], ["N", 0.6717, 0.163, 0.011], ["N", 0.8369, 0.5006, 0.0109], ["N", 0.9965, 0.8396, 0.0106], ["N", 0.9976, 0.3314, 0.0145], ["Ga", 0.1663, 0.6673, 0.049], ["Ga", 0.3307, 0.9992, 0.0496], ["Ga", 0.1686, 0.1673, 0.0506], ["Ga", 0.3322, 0.5003, 0.0481], ["Ga", 0.5005, 0.8298, 0.0501], ["Ga", 0.5005, 0.3333, 0.0491], ["Ga", 0.6669, 0.6662, 0.0486], ["Ga", 0.831, 0.9971, 0.0501], ["Ga", 0.6687, 0.1687, 0.0501], ["Ga", 0.8345, 0.501, 0.0484], ["Ga", 0.9991, 0.8331, 0.0486], ["Ga", 0.0005, 0.3345, 0.0508], ["N", 0.0, 0.5, 0.0617], ["N", 0.1667, 0.8333, 0.0617], ["N", 0.0, 0.0, 0.0617], ["N", 0.1667, 0.3333, 0.0617], ["N", 0.3333, 0.6667, 0.0617], ["N", 0.3333, 0.1667, 0.0617], ["N", 0.5, 0.5, 0.0617], ["N", 0.6667, 0.8333, 0.0617], ["N", 0.5, 0.0, 0.0617], ["N", 0.6667, 0.3333, 0.0617], ["N", 0.8333, 0.6667, 0.0617], ["N", 0.8333, 0.1667, 0.0617], ["Ga", 0.0, 0.5, 0.0989], ["Ga", 0.1667, 0.8333, 0.0989], ["Ga", 0.0, 0.0, 0.0989], ["Ga", 0.1667, 0.3333, 0.0989], ["Ga", 0.3333, 0.6667, 0.0989], ["Ga", 0.3333, 0.1667, 0.0989], ["Ga", 0.5, 0.5, 0.0989], ["Ga", 0.6667, 0.8333, 0.0989], ["Ga", 0.5, 0.0, 0.0989], ["Ga", 0.6667, 0.3333, 0.0989], ["Ga", 0.8333, 0.6667, 0.0989], ["Ga", 0.8333, 0.1667, 0.0989], ["N", 0.1667, 0.6667, 0.1111], ["N", 0.3333, 1.0, 0.1111], ["N", 0.1667, 0.1667, 0.1111], ["N", 0.3333, 0.5, 0.1111], ["N", 0.5, 0.8333, 0.1111], ["N", 0.5, 0.3333, 0.1111], ["N", 0.6667, 0.6667, 0.1111], ["N", 0.8333, 1.0, 0.1111], ["N", 0.6667, 0.1667, 0.1111], ["N", 0.8333, 0.5, 0.1111], ["N", 0.0, 0.8333, 0.1111], ["N", 1.0, 0.3333, 0.1111], ["Ga", 0.1667, 0.6667, 0.1484], ["Ga", 0.3333, 1.0, 0.1484], ["Ga", 0.1667, 0.1667, 0.1484], ["Ga", 0.3333, 0.5, 0.1484], ["Ga", 0.5, 0.8333, 0.1484], ["Ga", 0.5, 0.3333, 0.1484], ["Ga", 0.6667, 0.6667, 0.1484], ["Ga", 0.8333, 1.0, 0.1484], ["Ga", 0.6667, 0.1667, 0.1484], ["Ga", 0.8333, 0.5, 0.1484], ["Ga", 0.0, 0.8333, 0.1484], ["Ga", 1.0, 0.3333, 0.1484], ["N", 0.0, 0.5, 0.1606], ["N", 0.1667, 0.8333, 0.1606], ["N", 0.0, 0.0, 0.1606], ["N", 0.1667, 0.3333, 0.1606], ["N", 0.3333, 0.6667, 0.1606], ["N", 0.3333, 0.1667, 0.1606], ["N", 0.5, 0.5, 0.1606], ["N", 0.6667, 0.8333, 0.1606], ["N", 0.5, 0.0, 0.1606], ["N", 0.6667, 0.3333, 0.1606], ["N", 0.8333, 0.6667, 0.1606], ["N", 0.8333, 0.1667, 0.1606], ["Ga", 0.0, 0.5, 0.1979], ["Ga", 0.1667, 0.8333, 0.1979], ["Ga", 0.0, 0.0, 0.1979], ["Ga", 0.1667, 0.3333, 0.1979], ["Ga", 0.3333, 0.6667, 0.1979], ["Ga", 0.3333, 0.1667, 0.1979], ["Ga", 0.5, 0.5, 0.1979], ["Ga", 0.6667, 0.8333, 0.1979], ["Ga", 0.5, 0.0, 0.1979], ["Ga", 0.6667, 0.3333, 0.1979], ["Ga", 0.8333, 0.6667, 0.1979], ["Ga", 0.8333, 0.1667, 0.1979], ["N", 0.1667, 0.6667, 0.2101], ["N", 0.3333, 1.0, 0.2101], ["N", 0.1667, 0.1667, 0.2101], ["N", 0.3333, 0.5, 0.2101], ["N", 0.5, 0.8333, 0.2101], ["N", 0.5, 0.3333, 0.2101], ["N", 0.6667, 0.6667, 0.2101], ["N", 0.8333, 1.0, 0.2101], ["N", 0.6667, 0.1667, 0.2101], ["N", 0.8333, 0.5, 0.2101], ["N", 0.0, 0.8333, 0.2101], ["N", 1.0, 0.3333, 0.2101], ["H", 0.3333, 1.0, 0.2295], ["H", 0.1667, 0.1667, 0.2295], ["H", 0.3333, 0.5, 0.2295], ["H", 0.5, 0.8333, 0.2295], ["H", 0.6667, 0.6667, 0.2295], ["H", 0.6667, 0.1667, 0.2295], ["H", 0.8333, 0.5, 0.2295], ["H", 0.0, 0.8333, 0.2295], ["H", 1.0, 0.3333, 0.2295], ["Sr", 0.4593, 0.1554, 0.8816], ["O", 0.8656, 0.3612, 0.9147], ["O", 0.2582, 0.4617, 0.6309], ["Sr", 0.5986, 0.0631, 0.8256], ["Mg", 0.4652, 0.4568, 0.8991], ["Sr", 0.5496, 0.3588, 0.8255], ["O", 0.346, 0.7995, 0.7274], ["O", 0.4252, 0.4743, 0.6867], ["Sr", 0.0367, 0.9864, 0.7201], ["O", 0.7029, 0.8314, 0.5709], ["O", 0.6902, 0.9426, 0.8571], ["O", 0.9455, 0.0681, 0.9151], ["Sr", 0.3351, 0.2961, 0.6552], ["Sr", 0.5134, 0.0051, 0.7025], ["O", 0.965, 0.9869, 0.7897], ["O", 0.3228, 0.3099, 0.802], ["O", 0.1332, 0.8604, 0.5707], ["Sr", 0.3675, 0.6339, 0.6695], ["Sr", 0.2594, 0.4059, 0.8414], ["O", 0.0186, 0.1646, 0.9766], ["O", 0.5689, 0.8289, 0.7761], ["Sr", 0.7777, 0.8113, 0.9239], ["O", 0.5728, 0.0778, 0.9126], ["O", 0.9947, 0.2421, 0.7401], ["Sr", 0.9173, 0.0288, 0.5941], ["O", 0.004, 0.776, 0.6942], ["O", 0.4402, 0.3759, 0.8656], ["Mg", 0.677, 0.2644, 0.9292], ["Mg", 0.5335, 0.328, 0.5848], ["Sr", 0.6947, 0.2719, 0.6373], ["O", 0.697, 0.3427, 0.57], ["Sr", 0.8243, 0.4945, 0.8827], ["O", 0.9127, 0.4729, 0.6268], ["Sr", 0.4338, 0.6306, 0.9437], ["O", 0.0479, 0.4719, 0.967], ["O", 0.0187, 0.2545, 0.8585], ["Sr", 0.9067, 0.0384, 0.832], ["Sr", 0.571, 0.9444, 0.5864], ["Sr", 0.9482, 0.6775, 0.5984], ["O", 0.5626, 0.8331, 0.6879], ["Sr", 0.8601, 0.2926, 0.7109], ["O", 0.3496, 0.7567, 0.9659], ["Sr", 0.1111, 0.8438, 0.8747], ["Sr", 0.43, 0.9411, 0.766], ["Mg", 0.6615, 0.4844, 0.9513], ["O", 0.8209, 0.1433, 0.6213], ["O", 0.023, 0.6102, 0.8542], ["O", 0.6561, 0.8155, 0.9623], ["O", 0.1418, 0.8417, 0.9632], ["Sr", 0.0242, 0.9311, 0.6531], ["O", 0.5105, 0.487, 0.5728], ["O", 0.3791, 0.7228, 0.5704], ["Sr", 0.2113, 0.3327, 0.7135], ["Sr", 0.2733, 0.329, 0.5952], ["Sr", 0.1002, 0.6608, 0.7249], ["O", 0.0986, 0.4925, 0.687], ["O", 0.1392, 0.1174, 0.6206], ["Sr", 0.4407, 0.3005, 0.7627], ["O", 0.4837, 0.2759, 0.6206], ["O", 0.4946, 0.8086, 0.6245], ["O", 0.2491, 0.0315, 0.9095], ["O", 0.3206, 0.1497, 0.9646], ["Sr", 0.7907, 0.7372, 0.779], ["Sr", 0.4671, 0.8264, 0.8778], ["O", 0.8218, 0.6543, 0.9625], ["Sr", 0.0204, 0.6254, 0.6623], ["Sr", 0.0928, 0.2669, 0.782], ["Sr", 0.1433, 0.1663, 0.886], ["Sr", 0.2381, 0.6526, 0.6069], ["O", 0.2262, 0.8493, 0.7903], ["O", 0.2868, 0.3661, 0.9204], ["O", 0.0338, 0.5525, 0.5701], ["O", 0.6715, 0.3221, 0.9639], ["Sr", 0.4448, 0.599, 0.7949], ["Sr", 0.7621, 0.3004, 0.7691], ["Sr", 0.0337, 0.3039, 0.9372], ["O", 0.3735, 0.9422, 0.8541], ["O", 0.088, 0.2726, 0.5685], ["O", 0.656, 0.1165, 0.7386], ["Sr", 0.1953, 0.0279, 0.8074], ["O", 0.7109, 0.1699, 0.6746], ["O", 0.5426, 0.1942, 0.7915], ["O", 0.3582, 0.1815, 0.5698], ["O", 0.8381, 0.1859, 0.8005], ["O", 0.8252, 0.8182, 0.6243], ["O", 0.2522, 0.1701, 0.7364], ["O", 0.5567, 0.5447, 0.7522], ["O", 0.0933, 0.0111, 0.8493], ["Sr", 0.0945, 0.009, 0.9436], ["O", 0.4115, 0.6591, 0.842], ["O", 0.5503, 0.6634, 0.9017], ["O", 0.6901, 0.2752, 0.8528], ["O", 0.0933, 0.1539, 0.6789], ["O", 0.5695, 0.3752, 0.9192], ["Sr", 0.7957, 0.0224, 0.7616], ["Sr", 0.2708, 0.0179, 0.6046], ["Sr", 0.6305, 0.6919, 0.8542], ["Sr", 0.9398, 0.3818, 0.8329], ["Sr", 0.7303, 0.5997, 0.7164], ["Sr", 0.5937, 0.672, 0.6057], ["O", 0.137, 0.7985, 0.6293], ["Sr", 0.379, 0.9747, 0.945], ["Sr", 0.699, 0.9506, 0.6529], ["O", 0.6529, 0.6013, 0.8146], ["Sr", 0.9988, 0.6249, 0.9413], ["Sr", 0.5373, 0.7342, 0.7308], ["O", 0.4918, 0.4727, 0.9645], ["O", 0.8014, 0.8275, 0.7355], ["O", 0.9152, 0.7142, 0.9056], ["Mg", 0.3921, 0.3061, 0.9422], ["Sr", 0.8018, 0.1424, 0.8879], ["O", 0.1594, 0.4778, 0.8062], ["Sr", 0.0269, 0.2978, 0.6511], ["Sr", 0.8993, 0.3276, 0.5879], ["O", 0.8478, 0.485, 0.7337], ["Sr", 0.2245, 0.711, 0.8248], ["O", 0.7746, 0.1117, 0.5656]]}, "structure_after_r2scan": {"lattice_angstrom": [[9.567, 5.524, 0.0], [-9.567, 5.524, 0.0], [0.0, 0.0, 52.498]], "sites_fractional": [["Ga", 0.0112, 0.5107, 0.5371], ["Ga", 0.1613, 0.8326, 0.5384], ["Ga", 0.006, 0.0036, 0.528], ["Ga", 0.1516, 0.3247, 0.5366], ["Ga", 0.3377, 0.6797, 0.5381], ["Ga", 0.3406, 0.1676, 0.5354], ["Ga", 0.4966, 0.4949, 0.5383], ["Ga", 0.6744, 0.8345, 0.5376], ["Ga", 0.5035, 0.0006, 0.5286], ["Ga", 0.6743, 0.3375, 0.5359], ["Ga", 0.8316, 0.6669, 0.5281], ["Ga", 0.827, 0.1608, 0.5339], ["N", 0.1723, 0.6756, 0.523], ["N", 0.3311, 0.9958, 0.523], ["N", 0.1741, 0.1699, 0.522], ["N", 0.3283, 0.5002, 0.5261], ["N", 0.5103, 0.8357, 0.5223], ["N", 0.5053, 0.3364, 0.5228], ["N", 0.6616, 0.6629, 0.523], ["N", 0.8362, 0.9977, 0.5216], ["N", 0.6656, 0.1712, 0.5206], ["N", 0.8406, 0.5042, 0.5225], ["N", 0.9997, 0.8335, 0.5209], ["N", 0.9932, 0.3346, 0.5227], ["Ga", 0.1677, 0.668, 0.4862], ["Ga", 0.3312, 0.9991, 0.4853], ["Ga", 0.17, 0.1699, 0.4846], ["Ga", 0.3325, 0.5004, 0.4873], ["Ga", 0.5007, 0.8315, 0.4851], ["Ga", 0.5014, 0.3346, 0.486], ["Ga", 0.6632, 0.6656, 0.4852], ["Ga", 0.8317, 0.9993, 0.4845], ["Ga", 0.6674, 0.1688, 0.4841], ["Ga", 0.8347, 0.4982, 0.485], ["Ga", 0.0016, 0.8332, 0.4837], ["Ga", 0.9995, 0.3344, 0.4858], ["N", 0.0, 0.5, 0.4728], ["N", 0.1667, 0.8333, 0.4728], ["N", 0.0, 0.0, 0.4728], ["N", 0.1667, 0.3333, 0.4728], ["N", 0.3333, 0.6667, 0.4728], ["N", 0.3333, 0.1667, 0.4728], ["N", 0.5, 0.5, 0.4728], ["N", 0.6667, 0.8333, 0.4728], ["N", 0.5, 0.0, 0.4728], ["N", 0.6667, 0.3333, 0.4728], ["N", 0.8333, 0.6667, 0.4728], ["N", 0.8333, 0.1667, 0.4728], ["Ga", 0.0, 0.5, 0.4355], ["Ga", 0.1667, 0.8333, 0.4355], ["Ga", 0.0, 0.0, 0.4355], ["Ga", 0.1667, 0.3333, 0.4355], ["Ga", 0.3333, 0.6667, 0.4355], ["Ga", 0.3333, 0.1667, 0.4355], ["Ga", 0.5, 0.5, 0.4355], ["Ga", 0.6667, 0.8333, 0.4355], ["Ga", 0.5, 0.0, 0.4355], ["Ga", 0.6667, 0.3333, 0.4355], ["Ga", 0.8333, 0.6667, 0.4355], ["Ga", 0.8333, 0.1667, 0.4355], ["N", 0.1667, 0.6667, 0.4233], ["N", 0.3333, 1.0, 0.4233], ["N", 0.1667, 0.1667, 0.4233], ["N", 0.3333, 0.5, 0.4233], ["N", 0.5, 0.8333, 0.4233], ["N", 0.5, 0.3333, 0.4233], ["N", 0.6667, 0.6667, 0.4233], ["N", 0.8333, 1.0, 0.4233], ["N", 0.6667, 0.1667, 0.4233], ["N", 0.8333, 0.5, 0.4233], ["N", 0.0, 0.8333, 0.4233], ["N", 1.0, 0.3333, 0.4233], ["Ga", 0.1667, 0.6667, 0.386], ["Ga", 0.3333, 1.0, 0.386], ["Ga", 0.1667, 0.1667, 0.386], ["Ga", 0.3333, 0.5, 0.386], ["Ga", 0.5, 0.8333, 0.386], ["Ga", 0.5, 0.3333, 0.386], ["Ga", 0.6667, 0.6667, 0.386], ["Ga", 0.8333, 1.0, 0.386], ["Ga", 0.6667, 0.1667, 0.386], ["Ga", 0.8333, 0.5, 0.386], ["Ga", 0.0, 0.8333, 0.386], ["Ga", 1.0, 0.3333, 0.386], ["N", 0.0, 0.5, 0.3738], ["N", 0.1667, 0.8333, 0.3738], ["N", 0.0, 0.0, 0.3738], ["N", 0.1667, 0.3333, 0.3738], ["N", 0.3333, 0.6667, 0.3738], ["N", 0.3333, 0.1667, 0.3738], ["N", 0.5, 0.5, 0.3738], ["N", 0.6667, 0.8333, 0.3738], ["N", 0.5, 0.0, 0.3738], ["N", 0.6667, 0.3333, 0.3738], ["N", 0.8333, 0.6667, 0.3738], ["N", 0.8333, 0.1667, 0.3738], ["Ga", 0.0, 0.5, 0.3366], ["Ga", 0.1667, 0.8333, 0.3366], ["Ga", 0.0, 0.0, 0.3366], ["Ga", 0.1667, 0.3333, 0.3366], ["Ga", 0.3333, 0.6667, 0.3366], ["Ga", 0.3333, 0.1667, 0.3366], ["Ga", 0.5, 0.5, 0.3366], ["Ga", 0.6667, 0.8333, 0.3366], ["Ga", 0.5, 0.0, 0.3366], ["Ga", 0.6667, 0.3333, 0.3366], ["Ga", 0.8333, 0.6667, 0.3366], ["Ga", 0.8333, 0.1667, 0.3366], ["N", 0.1667, 0.6667, 0.3244], ["N", 0.3333, 1.0, 0.3244], ["N", 0.1667, 0.1667, 0.3244], ["N", 0.3333, 0.5, 0.3244], ["N", 0.5, 0.8333, 0.3244], ["N", 0.5, 0.3333, 0.3244], ["N", 0.6667, 0.6667, 0.3244], ["N", 0.8333, 1.0, 0.3244], ["N", 0.6667, 0.1667, 0.3244], ["N", 0.8333, 0.5, 0.3244], ["N", 0.0, 0.8333, 0.3244], ["N", 1.0, 0.3333, 0.3244], ["H", 0.3333, 1.0, 0.3049], ["H", 0.1667, 0.1667, 0.3049], ["H", 0.3333, 0.5, 0.3049], ["H", 0.5, 0.8333, 0.3049], ["H", 0.6667, 0.6667, 0.3049], ["H", 0.6667, 0.1667, 0.3049], ["H", 0.8333, 0.5, 0.3049], ["H", 0.0, 0.8333, 0.3049], ["H", 1.0, 0.3333, 0.3049], ["Ga", 0.0053, 0.4977, 0.9992], ["Ga", 0.1613, 0.8328, 0.9971], ["Ga", 0.0007, 0.0147, 0.0028], ["Ga", 0.1511, 0.3205, 0.0008], ["Ga", 0.3271, 0.6794, 0.9977], ["Ga", 0.3367, 0.1676, 0.9989], ["Ga", 0.4954, 0.495, 0.9996], ["Ga", 0.6638, 0.8255, 0.9966], ["Ga", 0.5017, 0.9924, 0.0058], ["Ga", 0.6708, 0.3314, 0.9983], ["Ga", 0.831, 0.6669, 0.9977], ["Ga", 0.8496, 0.164, 0.0014], ["N", 0.1626, 0.6713, 0.0123], ["N", 0.3349, 0.9982, 0.0111], ["N", 0.1753, 0.169, 0.0138], ["N", 0.3242, 0.4994, 0.009], ["N", 0.5025, 0.8277, 0.0131], ["N", 0.5029, 0.3306, 0.0119], ["N", 0.6631, 0.6616, 0.0116], ["N", 0.8247, 0.9903, 0.0131], ["N", 0.6737, 0.1633, 0.0104], ["N", 0.8363, 0.5003, 0.011], ["N", 0.997, 0.8394, 0.0107], ["N", 0.9976, 0.3332, 0.0147], ["Ga", 0.1662, 0.6674, 0.0489], ["Ga", 0.3312, 0.9994, 0.0492], ["Ga", 0.1685, 0.1676, 0.0503], ["Ga", 0.332, 0.5005, 0.048], ["Ga", 0.5008, 0.8304, 0.0498], ["Ga", 0.5005, 0.3333, 0.0488], ["Ga", 0.6669, 0.6664, 0.0485], ["Ga", 0.8308, 0.9975, 0.0499], ["Ga", 0.6693, 0.1685, 0.0494], ["Ga", 0.8344, 0.5008, 0.0483], ["Ga", 0.999, 0.833, 0.0485], ["Ga", 0.0001, 0.3345, 0.0506], ["N", 0.0, 0.5, 0.0617], ["N", 0.1667, 0.8333, 0.0617], ["N", 0.0, 0.0, 0.0617], ["N", 0.1667, 0.3333, 0.0617], ["N", 0.3333, 0.6667, 0.0617], ["N", 0.3333, 0.1667, 0.0617], ["N", 0.5, 0.5, 0.0617], ["N", 0.6667, 0.8333, 0.0617], ["N", 0.5, 0.0, 0.0617], ["N", 0.6667, 0.3333, 0.0617], ["N", 0.8333, 0.6667, 0.0617], ["N", 0.8333, 0.1667, 0.0617], ["Ga", 0.0, 0.5, 0.0989], ["Ga", 0.1667, 0.8333, 0.0989], ["Ga", 0.0, 0.0, 0.0989], ["Ga", 0.1667, 0.3333, 0.0989], ["Ga", 0.3333, 0.6667, 0.0989], ["Ga", 0.3333, 0.1667, 0.0989], ["Ga", 0.5, 0.5, 0.0989], ["Ga", 0.6667, 0.8333, 0.0989], ["Ga", 0.5, 0.0, 0.0989], ["Ga", 0.6667, 0.3333, 0.0989], ["Ga", 0.8333, 0.6667, 0.0989], ["Ga", 0.8333, 0.1667, 0.0989], ["N", 0.1667, 0.6667, 0.1111], ["N", 0.3333, 1.0, 0.1111], ["N", 0.1667, 0.1667, 0.1111], ["N", 0.3333, 0.5, 0.1111], ["N", 0.5, 0.8333, 0.1111], ["N", 0.5, 0.3333, 0.1111], ["N", 0.6667, 0.6667, 0.1111], ["N", 0.8333, 1.0, 0.1111], ["N", 0.6667, 0.1667, 0.1111], ["N", 0.8333, 0.5, 0.1111], ["N", 0.0, 0.8333, 0.1111], ["N", 1.0, 0.3333, 0.1111], ["Ga", 0.1667, 0.6667, 0.1484], ["Ga", 0.3333, 1.0, 0.1484], ["Ga", 0.1667, 0.1667, 0.1484], ["Ga", 0.3333, 0.5, 0.1484], ["Ga", 0.5, 0.8333, 0.1484], ["Ga", 0.5, 0.3333, 0.1484], ["Ga", 0.6667, 0.6667, 0.1484], ["Ga", 0.8333, 1.0, 0.1484], ["Ga", 0.6667, 0.1667, 0.1484], ["Ga", 0.8333, 0.5, 0.1484], ["Ga", 0.0, 0.8333, 0.1484], ["Ga", 1.0, 0.3333, 0.1484], ["N", 0.0, 0.5, 0.1606], ["N", 0.1667, 0.8333, 0.1606], ["N", 0.0, 0.0, 0.1606], ["N", 0.1667, 0.3333, 0.1606], ["N", 0.3333, 0.6667, 0.1606], ["N", 0.3333, 0.1667, 0.1606], ["N", 0.5, 0.5, 0.1606], ["N", 0.6667, 0.8333, 0.1606], ["N", 0.5, 0.0, 0.1606], ["N", 0.6667, 0.3333, 0.1606], ["N", 0.8333, 0.6667, 0.1606], ["N", 0.8333, 0.1667, 0.1606], ["Ga", 0.0, 0.5, 0.1979], ["Ga", 0.1667, 0.8333, 0.1979], ["Ga", 0.0, 0.0, 0.1979], ["Ga", 0.1667, 0.3333, 0.1979], ["Ga", 0.3333, 0.6667, 0.1979], ["Ga", 0.3333, 0.1667, 0.1979], ["Ga", 0.5, 0.5, 0.1979], ["Ga", 0.6667, 0.8333, 0.1979], ["Ga", 0.5, 0.0, 0.1979], ["Ga", 0.6667, 0.3333, 0.1979], ["Ga", 0.8333, 0.6667, 0.1979], ["Ga", 0.8333, 0.1667, 0.1979], ["N", 0.1667, 0.6667, 0.2101], ["N", 0.3333, 1.0, 0.2101], ["N", 0.1667, 0.1667, 0.2101], ["N", 0.3333, 0.5, 0.2101], ["N", 0.5, 0.8333, 0.2101], ["N", 0.5, 0.3333, 0.2101], ["N", 0.6667, 0.6667, 0.2101], ["N", 0.8333, 1.0, 0.2101], ["N", 0.6667, 0.1667, 0.2101], ["N", 0.8333, 0.5, 0.2101], ["N", 0.0, 0.8333, 0.2101], ["N", 1.0, 0.3333, 0.2101], ["H", 0.3333, 1.0, 0.2295], ["H", 0.1667, 0.1667, 0.2295], ["H", 0.3333, 0.5, 0.2295], ["H", 0.5, 0.8333, 0.2295], ["H", 0.6667, 0.6667, 0.2295], ["H", 0.6667, 0.1667, 0.2295], ["H", 0.8333, 0.5, 0.2295], ["H", 0.0, 0.8333, 0.2295], ["H", 1.0, 0.3333, 0.2295], ["Sr", 0.4571, 0.1588, 0.8796], ["O", 0.8652, 0.3722, 0.9145], ["O", 0.2463, 0.4365, 0.6302], ["Sr", 0.5896, 0.0529, 0.8235], ["Mg", 0.4622, 0.4616, 0.8982], ["Sr", 0.5474, 0.3638, 0.8252], ["O", 0.3299, 0.8158, 0.7274], ["O", 0.4196, 0.4501, 0.6839], ["Sr", 0.0137, 0.0153, 0.723], ["O", 0.6977, 0.8187, 0.5716], ["O", 0.6849, 0.9438, 0.857], ["O", 0.9449, 0.0747, 0.9144], ["Sr", 0.3205, 0.2714, 0.6541], ["Sr", 0.5088, 0.0016, 0.7013], ["O", 0.9713, 0.0039, 0.7917], ["O", 0.3247, 0.3175, 0.8028], ["O", 0.1039, 0.8473, 0.5701], ["Sr", 0.3739, 0.6182, 0.6674], ["Sr", 0.2547, 0.4112, 0.8394], ["O", 0.0073, 0.1676, 0.9769], ["O", 0.5285, 0.8521, 0.7812], ["Sr", 0.7757, 0.8186, 0.9216], ["O", 0.571, 0.0887, 0.912], ["O", 0.9654, 0.2048, 0.7386], ["Sr", 0.9163, 0.0048, 0.595], ["O", 0.9732, 0.757, 0.6953], ["O", 0.4325, 0.376, 0.8651], ["Mg", 0.6744, 0.2737, 0.9281], ["Mg", 0.5306, 0.3156, 0.5849], ["Sr", 0.6924, 0.2585, 0.6386], ["O", 0.7034, 0.351, 0.5703], ["Sr", 0.8298, 0.503, 0.8808], ["O", 0.9159, 0.4542, 0.6296], ["Sr", 0.4374, 0.6389, 0.9431], ["O", 0.0481, 0.4758, 0.9669], ["O", 0.015, 0.2625, 0.8587], ["Sr", 0.9075, 0.0494, 0.8327], ["Sr", 0.5806, 0.9373, 0.5914], ["Sr", 0.9482, 0.6581, 0.601], ["O", 0.5554, 0.8199, 0.6898], ["Sr", 0.8565, 0.2938, 0.7128], ["O", 0.3556, 0.7655, 0.9665], ["Sr", 0.1131, 0.8509, 0.8725], ["Sr", 0.4049, 0.9599, 0.765], ["Mg", 0.6577, 0.4869, 0.9514], ["O", 0.7967, 0.1115, 0.6207], ["O", 0.0233, 0.6193, 0.8509], ["O", 0.6623, 0.8202, 0.9623], ["O", 0.1407, 0.8437, 0.963], ["Sr", 0.0252, 0.9123, 0.6552], ["O", 0.4979, 0.4725, 0.5731], ["O", 0.3712, 0.7537, 0.57], ["Sr", 0.2272, 0.3539, 0.7138], ["Sr", 0.2644, 0.3057, 0.5952], ["Sr", 0.0864, 0.7017, 0.736], ["O", 0.0954, 0.4602, 0.6867], ["O", 0.1354, 0.0926, 0.6202], ["Sr", 0.4357, 0.313, 0.7626], ["O", 0.4813, 0.2564, 0.6204], ["O", 0.4998, 0.7736, 0.6271], ["O", 0.2483, 0.0346, 0.9085], ["O", 0.3146, 0.153, 0.9643], ["Sr", 0.8661, 0.757, 0.7835], ["Sr", 0.4538, 0.8215, 0.8749], ["O", 0.8213, 0.6521, 0.9629], ["Sr", 0.0275, 0.6124, 0.6665], ["Sr", 0.0974, 0.2652, 0.7785], ["Sr", 0.1452, 0.1772, 0.8851], ["Sr", 0.2386, 0.6333, 0.6074], ["O", 0.1539, 0.8254, 0.7824], ["O", 0.2847, 0.3735, 0.9204], ["O", 0.0393, 0.5363, 0.5713], ["O", 0.6652, 0.3215, 0.9637], ["Sr", 0.4558, 0.6125, 0.7934], ["Sr", 0.7439, 0.2937, 0.7699], ["Sr", 0.0302, 0.3072, 0.9362], ["O", 0.3626, 0.9421, 0.8506], ["O", 0.0782, 0.2512, 0.5681], ["O", 0.6346, 0.1132, 0.739], ["Sr", 0.2016, 0.0443, 0.8071], ["O", 0.72, 0.1586, 0.6755], ["O", 0.5197, 0.1862, 0.7922], ["O", 0.3584, 0.1671, 0.5695], ["O", 0.8258, 0.1842, 0.801], ["O", 0.8354, 0.7964, 0.6237], ["O", 0.2251, 0.1837, 0.7432], ["O", 0.4869, 0.5358, 0.7488], ["O", 0.0984, 0.0243, 0.8487], ["Sr", 0.0907, 0.0066, 0.9417], ["O", 0.4084, 0.662, 0.8404], ["O", 0.5476, 0.6685, 0.9004], ["O", 0.6884, 0.2795, 0.853], ["O", 0.0899, 0.1373, 0.6789], ["O", 0.5658, 0.3824, 0.9192], ["Sr", 0.7745, 0.0107, 0.7661], ["Sr", 0.2642, 0.9947, 0.6033], ["Sr", 0.6285, 0.6972, 0.8527], ["Sr", 0.9353, 0.3835, 0.8311], ["Sr", 0.7273, 0.6134, 0.7184], ["Sr", 0.6033, 0.653, 0.6069], ["O", 0.1455, 0.7793, 0.6307], ["Sr", 0.3777, 0.9812, 0.9435], ["Sr", 0.7027, 0.9359, 0.6557], ["O", 0.666, 0.6127, 0.8127], ["Sr", 0.9958, 0.6266, 0.9404], ["Sr", 0.5185, 0.7511, 0.7341], ["O", 0.4885, 0.4765, 0.9647], ["O", 0.7949, 0.8191, 0.7433], ["O", 0.9188, 0.7233, 0.9048], ["Mg", 0.3882, 0.3113, 0.9419], ["Sr", 0.7952, 0.1489, 0.8867], ["O", 0.1517, 0.4778, 0.8045], ["Sr", 0.0173, 0.2837, 0.653], ["Sr", 0.8942, 0.3102, 0.5888], ["O", 0.8373, 0.4931, 0.7392], ["Sr", 0.2154, 0.7118, 0.8192], ["O", 0.7568, 0.1007, 0.565]]}, "definitions": "The barrier for holes is the channel's valence edge less the insulator's, and that for electrons is the insulator's conduction edge less the channel's. By our own rule, the glass's valence edge passes over one filled level for every 20 anions, which in oxides usually puts it 0.2 to 0.7 eV under the highest, and with nitrogen can put it further. Its conduction edge passes over up to as many empty levels that are spread over fewer than ten atoms.", "run_times": ["r²SCAN and HSE06 on the channel's crystal (4 atoms): 11 s on 16 vCPUs (Intel Xeon).", "melt, quench and vibrations of the glass with PET-MAD, 6 runs (102 atoms): 894 to 1,882 s each on 4 vCPUs (AMD EPYC, Intel Xeon).", "r²SCAN relaxation of the glass in the DFT code, 6 runs (102 atoms): 158 to 782 s each on 16 vCPUs (Intel Xeon).", "levels of the glass in the DFT code, once with HSE06 and twice with dielectric-dependent PBE0, 6 runs (102 atoms): 407 to 656 s each on 16 vCPUs (Intel Xeon).", "melt and quench of the insulator on the channel with PET-MAD, 10 runs (285 atoms): 1,253 to 2,667 s each on 16 vCPUs (AMD EPYC).", "r²SCAN relaxation of the stack in the DFT code, 10 runs (375 atoms): 675 to 1,711 s each on 16 vCPUs (Intel Xeon)."]}